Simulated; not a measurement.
{"material": "amorphous SiO₂/largely crystalline HfO₂ with an oxide layer of 75% Tm and 25% In", "family": "dipole layers between amorphous silica and largely crystalline hafnia", "design": {"dopant": "Tm", "codopant": "In", "share": 25}, "added_cations_1e14_per_cm2": {"In": 1.81, "Tm": 5.44}, "method": "Learned potentials made this structure. NEP89 quenched the two films, and PET-MAD relaxed them, and then, with every mass set to 25 u, melted the middle of the stack at 5000 K, held it at 3200 K for 4.5 ps, cooled it to 1400 K in 9 ps and then to 100 K, and relaxed it. r²SCAN in our DFT code at 500 eV (PAW, Γ point, dipole correction) then relaxed it for up to 12 steps, towards 0.12 eV/Å. Atoms tagged 0 stayed where the potentials put them, and those tagged 2 moved as one body. The undoped stacks' and crystalline oxides' values were calculated beforehand in our DFT code, with the same PAW files. A threshold shift is the vacuum step of a blank, which is the same stack with a layer of HfO₂, less this stack's. The learned potential is poor for open 4f shells, so it melted Lu in place of Tm, and only the DFT relaxation tells the two apart. There Tm is trivalent, with its 4f electrons held in the core, so their levels are left out of the gap.", "check_against_measurements": "This method missed its check: for six elements, differences between mean shifts were 0.32 V off, where 0.25 was allowed and predicting no change gives 0.44. That supports a large change's direction, and not its size. The other quantities are unchecked. No measured shift was compared for In. No measured shift was compared for Tm.", "limits": "There is no silicon channel, gate metal or fixed charge, and the layer was put at the interface by hand. The potentials have no explicit long-range electrostatics. PET-MAD's energies favour large dipoles more than r²SCAN's do, so it probably exaggerates differences between layers. The slab's free faces can set its gap. The melt's height is fixed by an assumed volume for each oxide, which the added thickness mostly repeats.", "note": "This is one small glass. Its step scatters from glass to glass by 0.6 to 1.2 V, depending on the layer, so only the mean of many is a prediction. A state's shares are as our DFT code divides it among the atoms, and another division would give other shares.", "caution": "Some of these results are doubtful; see the notes after them.", "zero_of_the_shifts": "The blank only adds HfO₂ to HfO₂, which should shift nothing, yet its vacuum step lies 0.26 ± 0.05 V from that of the stack with no layer, for an unknown cause. So the zero of these shifts is unsure by about that much, and those from the blank were mostly more negative than the measured ones. This layer's mean shift is negative from the blank and positive from the stack with no layer, so the calculation doesn't show which way it moves a threshold.", "threshold_shift_of_all_cells_V": {"mean": -0.171, "standard_error": 0.075, "cells": 128, "mean_from_the_stack_with_no_layer": 0.094}, "r2SCAN": {"vacuum_step_hafnia_less_silica_eV": -0.544, "slab_gap_eV": 3.647, "highest_filled_state_shares": {"O": 0.95, "Si": 0.0, "Hf": 0.05, "Tm": 0.0, "In": 0.0}, "lowest_empty_state_shares": {"O": 0.58, "Si": 0.04, "Hf": 0.1, "Tm": 0.07, "In": 0.21}, "threshold_shift_V": -0.826, "largest_force_left_eV_per_angstrom": 0.094, "dopants": {"In": {"effective_coordination_number": 4.69, "oxygen_bond_angstrom": 2.111, "share_of_its_oxygens_on_Si": 0.4, "share_of_its_oxygens_on_Hf": 0.7}, "Tm": {"effective_coordination_number": 5.32, "oxygen_bond_angstrom": 2.195, "share_of_its_oxygens_on_Si": 0.48, "share_of_its_oxygens_on_Hf": 0.63}}, "Si_O_Si_bridges": 40, "oxygens_on_one_Si": 16, "O_O_bonds": 0}, "structure_from_the_learned_potentials": {"cell_angstrom": [10.5, 10.5, 29.0], "elements": "O O Si O O O O Si Si O O Si O O O Si O O Si Si Si O O Si O O O Si O O Si Si O O O O O Si Si O O O Si Si O O Si O O Si O O O O O O O O O Si O Si Si O O O O Si Si O O Si Hf O O O Hf Hf O O O Hf O Hf O Hf Hf O O Hf Hf O O O O Hf O O O O Hf Hf O Hf Hf O O O O O O O O O Hf Hf Hf Hf O O O O O Hf O O Hf O O O O Hf O O O Hf Hf O O O Hf O O O O O O O O Tm O Tm Tm Tm O O O O O In Tm In Tm O", "tags": "10001011101011000110110111110011001110110101000100010101111001010000100011221212111121222222212221121212211211221112122212211111111212221122122111111111111111111111", "positions_angstrom": [[1.38, 2.19, 12.698], [0.514, 7.755, 7.994], [7.578, 5.099, 6.033], [5.448, 2.96, 7.387], [7.944, 10.494, 10.534], [6.96, 9.418, 5.816], [9.322, 8.447, 11.283], [2.214, 3.579, 12.563], [3.24, 0.193, 9.542], [1.35, 4.02, 5.448], [2.54, 7.549, 18.165], [0.034, 3.964, 6.433], [2.374, 0.719, 10.799], [8.902, 10.465, 13.096], [3.249, 5.728, 5.679], [6.077, 6.374, 8.286], [7.47, 6.648, 5.459], [9.687, 6.322, 9.558], [1.319, 0.708, 11.992], [3.808, 7.034, 6.443], [4.346, 3.23, 16.382], [3.682, 9.19, 15.7], [5.039, 7.69, 5.614], [9.123, 10.021, 11.553], [0.309, 6.381, 11.855], [1.463, 10.321, 13.374], [7.374, 2.359, 9.546], [6.135, 2.87, 10.45], [6.71, 7.757, 7.72], [0.316, 5.029, 7.624], [7.88, 0.854, 9.176], [5.129, 0.038, 11.807], [4.504, 6.445, 7.817], [2.979, 3.756, 7.52], [1.798, 4.53, 13.816], [5.721, 1.624, 11.475], [1.77, 4.284, 11.189], [4.164, 3.02, 8.344], [9.472, 6.851, 11.08], [2.903, 6.588, 12.064], [4.05, 3.232, 5.196], [1.842, 6.223, 9.598], [5.555, 2.891, 5.78], [4.929, 8.229, 16.14], [9.461, 0.794, 8.627], [3.743, 1.508, 8.752], [9.966, 0.881, 7.097], [9.256, 9.568, 15.672], [0.534, 10.145, 6.785], [2.902, 4.169, 5.928], [2.411, 9.718, 8.524], [6.169, 6.218, 9.89], [6.595, 4.036, 5.268], [1.429, 1.035, 15.808], [0.008, 2.388, 6.82], [3.495, 3.232, 17.764], [7.772, 5.345, 16.202], [4.838, 3.55, 9.728], [6.682, 4.035, 11.401], [0.559, 6.25, 8.635], [9.084, 4.483, 5.867], [6.631, 5.671, 11.341], [1.488, 8.949, 7.438], [4.487, 10.021, 10.392], [8.576, 0.774, 6.287], [6.12, 1.372, 5.605], [6.996, 5.216, 7.568], [7.029, 0.372, 6.542], [1.755, 5.931, 11.209], [2.605, 8.134, 6.552], [6.599, 0.377, 8.166], [6.583, 7.89, 6.095], [9.379, 7.307, 19.681], [2.784, 9.065, 20.164], [6.339, 5.551, 23.796], [1.42, 0.303, 21.99], [4.015, 3.795, 19.716], [2.531, 9.05, 22.272], [0.04, 5.826, 19.368], [9.197, 3.801, 21.792], [5.87, 2.96, 16.912], [1.392, 9.262, 18.642], [5.247, 8.969, 19.854], [9.117, 7.643, 16.184], [3.897, 2.053, 23.76], [2.988, 0.278, 14.793], [10.444, 0.299, 23.377], [3.95, 0.304, 21.796], [9.145, 2.052, 23.752], [2.534, 2.052, 22.281], [7.781, 5.55, 22.268], [9.144, 5.555, 23.748], [6.34, 9.046, 23.797], [0.259, 0.584, 18.542], [1.088, 2.051, 23.804], [5.195, 0.297, 23.381], [3.947, 3.8, 21.797], [5.069, 7.677, 17.69], [6.742, 3.99, 14.188], [6.666, 3.798, 21.989], [3.978, 7.327, 19.534], [5.194, 7.298, 23.374], [5.323, 2.219, 19.859], [5.195, 3.799, 23.382], [7.783, 2.05, 22.274], [5.501, 0.342, 18.191], [1.045, 3.944, 17.03], [1.417, 3.801, 21.991], [7.914, 5.8, 20.04], [5.355, 5.228, 18.972], [9.194, 7.299, 21.785], [6.667, 0.299, 21.987], [7.944, 7.36, 17.933], [2.953, 5.54, 20.053], [6.84, 1.882, 18.588], [10.442, 3.8, 23.38], [6.611, 9.128, 18.37], [2.531, 5.552, 22.274], [1.086, 5.553, 23.798], [9.198, 0.304, 21.789], [8.045, 7.647, 14.458], [3.945, 7.298, 21.79], [6.34, 2.047, 23.8], [4.102, 0.352, 19.664], [8.069, 1.817, 20.155], [0.041, 9.026, 20.12], [9.234, 0.17, 19.729], [2.722, 2.11, 20.046], [10.47, 8.024, 17.774], [4.015, 1.939, 15.374], [7.979, 0.227, 18.093], [10.442, 7.3, 23.372], [7.942, 9.042, 20.047], [1.414, 7.301, 21.98], [3.897, 9.048, 23.747], [7.781, 9.049, 22.266], [7.632, 3.112, 15.721], [0.02, 6.275, 15.82], [6.665, 7.3, 21.979], [1.089, 9.047, 23.797], [7.222, 5.305, 18.268], [9.146, 9.051, 23.742], [3.895, 5.553, 23.752], [4.988, 7.075, 15.014], [8.141, 6.156, 11.685], [6.322, 9.094, 16.193], [8.012, 3.446, 17.895], [4.229, 4.521, 15.482], [10.474, 0.341, 11.206], [0.284, 4.298, 15.193], [6.19, 9.619, 12.528], [5.391, 2.433, 13.591], [7.289, 9.754, 14.352], [1.627, 2.023, 17.836], [5.713, 6.107, 12.591], [3.826, 3.599, 12.712], [6.918, 1.416, 14.836], [4.129, 0.523, 13.059], [2.812, 0.179, 18.133], [10.188, 0.615, 14.728], [1.158, 5.99, 17.73], [6.799, 6.071, 14.434], [3.83, 5.708, 13.692], [9.489, 2.602, 15.099]]}, "structure_after_r2SCAN": {"cell_angstrom": [10.5, 10.5, 29.0], "elements": "O O Si O O O O Si Si O O Si O O O Si O O Si Si Si O O Si O O O Si O O Si Si O O O O O Si Si O O O Si Si O O Si O O Si O O O O O O O O O Si O Si Si O O O O Si Si O O Si Hf O O O Hf Hf O O O Hf O Hf O Hf Hf O O Hf Hf O O O O Hf O O O O Hf Hf O Hf Hf O O O O O O O O O Hf Hf Hf Hf O O O O O Hf O O Hf O O O O Hf O O O Hf Hf O O O Hf O O O O O O O O Tm O Tm Tm Tm O O O O O In Tm In Tm O", "tags": "10001011101011000110110111110011001110110101000100010101111001010000100011221212111121222222212221121212211211221112122212211111111212221122122111111111111111111111", "positions_angstrom": [[1.318, 2.126, 12.712], [0.514, 7.755, 7.994], [7.578, 5.099, 6.033], [5.448, 2.96, 7.387], [7.906, 10.501, 10.527], [6.96, 9.418, 5.816], [9.301, 8.444, 11.144], [2.113, 3.533, 12.577], [3.224, 0.2, 9.542], [1.35, 4.02, 5.448], [2.375, 7.64, 18.119], [0.034, 3.964, 6.433], [2.326, 0.742, 10.761], [8.874, 10.304, 13.08], [3.249, 5.728, 5.679], [6.077, 6.374, 8.286], [7.47, 6.648, 5.459], [9.676, 6.29, 9.535], [1.282, 0.672, 11.961], [3.808, 7.034, 6.443], [4.351, 2.99, 16.317], [3.579, 8.921, 15.607], [5.039, 7.69, 5.614], [9.092, 9.992, 11.514], [0.262, 6.413, 11.854], [1.442, 10.209, 13.281], [7.362, 2.357, 9.539], [6.124, 2.854, 10.457], [6.71, 7.757, 7.72], [0.316, 5.029, 7.624], [7.876, 0.857, 9.175], [5.112, 0.023, 11.796], [4.504, 6.445, 7.817], [2.979, 3.756, 7.52], [1.738, 4.467, 13.862], [5.693, 1.617, 11.479], [1.601, 4.259, 11.232], [4.164, 3.02, 8.344], [9.437, 6.846, 11.04], [2.858, 6.523, 12.068], [4.05, 3.232, 5.196], [1.823, 6.199, 9.614], [5.555, 2.891, 5.78], [4.84, 8.04, 16.161], [9.461, 0.794, 8.627], [3.743, 1.508, 8.752], [9.966, 0.881, 7.097], [9.166, 9.48, 15.654], [0.534, 10.145, 6.785], [2.902, 4.169, 5.928], [2.411, 9.718, 8.524], [6.148, 6.217, 9.891], [6.595, 4.036, 5.268], [1.394, 0.789, 15.785], [0.008, 2.388, 6.82], [3.453, 3.159, 17.645], [8.047, 5.15, 16.13], [4.834, 3.548, 9.724], [6.697, 4.029, 11.37], [0.559, 6.25, 8.635], [9.084, 4.483, 5.867], [6.609, 5.656, 11.343], [1.488, 8.949, 7.438], [4.458, 10.018, 10.382], [8.576, 0.774, 6.287], [6.12, 1.372, 5.605], [6.996, 5.216, 7.568], [7.029, 0.372, 6.542], [1.687, 5.899, 11.22], [2.605, 8.134, 6.552], [6.599, 0.377, 8.166], [6.583, 7.89, 6.095], [9.22, 7.319, 19.651], [2.596, 9.097, 20.145], [6.17, 5.555, 23.762], [1.251, 0.307, 21.956], [3.958, 3.712, 19.653], [2.362, 9.054, 22.238], [-0.167, 5.78, 19.322], [9.028, 3.806, 21.758], [5.87, 2.692, 16.785], [1.2, 9.297, 18.612], [5.106, 8.977, 19.847], [9.088, 7.562, 16.173], [3.728, 2.057, 23.726], [2.942, 0.068, 14.744], [10.276, 0.304, 23.343], [3.781, 0.308, 21.762], [8.976, 2.057, 23.718], [2.365, 2.057, 22.247], [7.612, 5.554, 22.234], [8.975, 5.56, 23.714], [6.171, 9.05, 23.763], [0.104, 0.612, 18.513], [0.919, 2.055, 23.77], [5.026, 0.302, 23.347], [3.778, 3.804, 21.763], [4.923, 7.563, 17.744], [6.902, 3.824, 14.13], [6.497, 3.803, 21.955], [3.751, 7.465, 19.532], [5.025, 7.302, 23.34], [5.159, 2.078, 19.91], [5.026, 3.803, 23.348], [7.614, 2.054, 22.24], [5.359, 0.288, 18.166], [0.958, 3.936, 16.948], [1.248, 3.805, 21.957], [7.774, 5.789, 20.043], [5.591, 4.588, 18.777], [9.026, 7.304, 21.751], [6.498, 0.304, 21.953], [7.827, 7.267, 17.868], [2.973, 5.539, 19.826], [6.669, 1.854, 18.58], [10.273, 3.805, 23.346], [6.476, 9.088, 18.344], [2.362, 5.557, 22.24], [0.918, 5.558, 23.764], [9.03, 0.309, 21.755], [7.959, 7.513, 14.475], [3.776, 7.302, 21.756], [6.171, 2.051, 23.766], [3.957, 0.342, 19.633], [7.92, 1.82, 20.133], [-0.118, 9.047, 20.116], [9.073, 0.184, 19.696], [2.577, 2.126, 19.955], [10.308, 8.012, 17.82], [3.944, 1.679, 15.394], [7.819, 0.202, 18.068], [10.273, 7.304, 23.338], [7.791, 9.021, 20.003], [1.245, 7.305, 21.946], [3.728, 9.053, 23.713], [7.612, 9.054, 22.232], [7.679, 2.858, 15.671], [0.133, 6.362, 15.826], [6.496, 7.304, 21.945], [0.92, 9.052, 23.763], [7.385, 5.112, 18.239], [8.977, 9.056, 23.708], [3.726, 5.558, 23.718], [4.974, 6.783, 15.158], [8.113, 6.17, 11.67], [6.179, 8.975, 16.18], [8.043, 3.23, 17.805], [4.402, 4.124, 15.2], [10.418, 0.358, 11.186], [0.081, 4.36, 15.163], [6.158, 9.556, 12.472], [5.287, 2.43, 13.634], [7.221, 9.627, 14.327], [1.52, 1.981, 17.737], [5.688, 6.015, 12.62], [3.726, 3.542, 12.621], [6.881, 1.262, 14.738], [4.099, 0.471, 13.038], [2.682, 0.149, 18.097], [10.171, 0.468, 14.672], [1.124, 5.94, 17.795], [6.819, 5.86, 14.472], [3.787, 5.618, 13.678], [9.539, 2.435, 15.08]]}, "notes_on_the_results": {"known_limit": "Where our DFT code holds a lanthanide's 4f shell in the core, it uses pslibrary's PAW files with an added f projector. That projector was set by agreement with VASP, so a repeat in VASP isn't wholly independent. "}, "run_times": ["melt and quench of 2 cells with the learned potential PET-MAD, 64 runs (164 atoms): 2,062 to 6,628 s each on 4 vCPUs (AMD EPYC, Intel Xeon).", "r²SCAN relaxation in our DFT code, 128 runs (164 atoms): 166 to 1,168 s each on 16 vCPUs (AMD EPYC, Intel Xeon).", "HSE06 single point in our DFT code, 4 runs (164 atoms): 522 to 1,091 s each on 16 vCPUs (AMD EPYC, Intel Xeon)."]}